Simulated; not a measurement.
{"formula": "KLiRuBr6", "space_group": "P312", "property": "Mössbauer parameters", "of": {"nucleus": "99Ru"}, "method": {"name": "r²SCAN+rVV10", "program": "dft", "known_error": "In our tests its isomer shifts missed 11 measured ones by 0.06 mm/s on average, of a range of 1.9."}, "notes": ["The parameters are for atoms at rest. Velocities are for the γ ray of 89.4 keV. The coupling is eQVzz, for the excited level's tabulated quadrupole moment Q of +231 mb (Stone, IAEA, INDC(NDS)-0833, 2021).", "The hyperfine field rests on the calculated magnetic order, leaves out its orbital and dipolar parts, which can be as large, and isn't given as a value. In our tests on two oxides, with parallel spins, it was 0.9 and 2.9 times the measured one.", "The isomer shift is against Ru metal, from the density at the nucleus by a straight line that is fitted to the measured shifts of 11 sites. Four of those are complex ions, which we calculated in salts of our own choice. We haven't compared this nucleus's calculated couplings with measured ones.", "The gradients are those of the magnetic state, whose order, uneven filling of the orbitals or slight distortion can give a site a gradient or an asymmetry that the structure's symmetry forbids.", "The gradient at Ru depends on how its open d shell is filled, which spin–orbit coupling, left out here, can change. In our tests on four salts of Fe with nearly degenerate d orbitals, the splittings were mostly 1.6 to 3 times too large.", "The remaining notes are on the crystal's structure and ground state.", "Without a U, the gap in r²SCAN+rVV10 of a compound with moments on an open d shell can be several times too narrow.", "r²SCAN+rVV10 can choose the wrong magnetic order, or give one to a crystal that really has none."], "caution": "The crystal's structure or ground state is in some doubt; see the notes after the results.", "values": {"sites": {"Ru": {"isomer_shift_mm_per_s": -0.49, "quadrupole_coupling_mm_per_s": 1.54, "Vzz_1e21_V_per_m2": 19.9, "asymmetry": 0.11, "Vzz_axis": "at right angles to c", "contact_hyperfine_field_T": null}}}, "structure": {"cell": {"a": 6.706, "c": 7.002}, "sites": [["K", "1a", 0, 0, 0], ["Li", "1d", "1/3", "2/3", 0.5], ["Ru", "1f", "2/3", "1/3", 0.5], ["Br", "6l", 0.3775, 0.0196, 0.707]], "relaxed_in": "r²SCAN+rVV10", "starting_structure": "a calculated one from the Alexandria database"}, "ground_state": {"method": "r²SCAN+rVV10", "program": "dft", "energy_above_hull_meV_per_atom": 51, "magnetic_order": "antiferromagnetic"}, "notes_on_the_results": {"notes": ["At Ru the calculation gives a contact hyperfine field of size 30.4 T.", "By Löwdin's projections, Ru's d orbitals hold 6.69 electrons, and dxy + dx²−y² − (dxz + dyz)/2 − dz² is +0.57, with z along the axis of Vzz. These counts move charge from anions to cations, so they compare only between sites with like neighbours, and to about 0.03 electron. A positive imbalance makes Vzz more positive, but uneven p orbitals, which aren't counted, often outweigh it.", "The remaining notes are on the crystal's structure and ground state.", "In its magnetic order, a distortion strains the crystal by up to 1.3% and shifts atoms by up to 0.08 Å, which is averaged out in the structure that is given.", "The ground state leaves out spin–orbit coupling, which is strong on Ru, and can change or remove the moments, and with them the order and any gap."]}, "run_times": {"this_property": ["r²SCAN+rVV10 single point with electric field gradients (18 atoms, 96 k-points, spin-polarised): 2.0 min on 16 vCPUs (Intel Xeon).", "r²SCAN+rVV10 single point (18 atoms, 96 k-points, spin-polarised): 71 s on 16 vCPUs (Intel Xeon).", "Together these used 51 vCPU-minutes."]}}